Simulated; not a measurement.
{"formula": "SrAg2PuCl8", "space_group": "P-1", "property": "magnetic ground state among collinear orders", "method": {"name": "r²SCAN+rVV10", "program": "dft", "known_error": "On compounds of Ce, Yb and the actinides in our tests, it told rightly whether a magnet has a net moment or is an antiferromagnet in 29 of 41, and gave moments to 30 of 43 that have no magnetic order."}, "notes": ["The moments are spins alone, and a site's is that within a sphere whose radius is about 0.4 of its atom's shortest bond.", "A label such as Cl3 counts that element's sites, in the structure's order.", "The values with spin–orbit coupling rest on a further run, with no atom moved and the spins started along c. All the others leave it out. A small change in an actinide's spin doesn't show that the coupling matters little.", "A partly filled 5f shell has several states in r²SCAN, and a calculation can end in one that is up to 0.1 eV per atom above the lowest, with another gap and another ranking of the magnetic orders.", "The moments on plutonium are the spins alone, without the orbital moment, which opposes the spin and is usually as large or larger. The real moments on plutonium, and their order, may be quite different, or they may vanish. With five 5f electrons plutonium's real moment is about 1 μB at most, and with six it is zero, so a larger spin here doesn't mean a larger real moment.", "r²SCAN puts the filled 5f levels of plutonium too high and the empty ones too low, so the real gap may be much wider than r²SCAN's, as it was by 1.5 to 2 eV in our tests of three dioxides."], "caution": "Some of these results are doubtful; see the notes after them.", "values": {"magnetic_order": "antiferromagnetic", "kind_of_order_is_decided_in_this_method": false, "net_moment_μB_per_formula_unit": 0.0, "site_moments_μB": {"Pu": [4.03, -4.03], "Cl3": [0.04, -0.04]}, "with_spin_orbit": {"sizes_of_spin_moments_μB": {"Pu": 3.81}}, "without_it_on_the_same_k_points": {"sizes_of_spin_moments_μB": {"Pu": 4.03}}, "list_of_orders": [{"order": "spins opposed in all of the Pu–Pu pairs at 6.14 Å, none at 6.34 Å and none at 8.41 Å", "energy_meV_per_magnetic_atom": -3.3}, {"order": "the ground state's order (spins opposed in all of the Pu–Pu pairs at 6.14 Å, none at 6.34 Å and all at 8.41 Å)", "energy_meV_per_magnetic_atom": -3.3}, {"order": "spins opposed in none of the Pu–Pu pairs at 6.14 Å, all at 6.34 Å and none at 8.41 Å", "energy_meV_per_magnetic_atom": -3.2}, {"order": "spins opposed in none of the Pu–Pu pairs at 6.14 Å, all at 6.34 Å and all at 8.41 Å", "energy_meV_per_magnetic_atom": -3.2}, {"order": "parallel spins", "energy_meV_per_magnetic_atom": 0}]}, "structure": {"cell": {"a": 6.144, "b": 6.343, "c": 8.405, "alpha": 90.11, "beta": 90.33, "gamma": 91.51}, "sites": [["Ag", "2i", 0.4948, 0.4972, 0.7559], ["Sr", "1a", 0, 0, 0], ["Pu", "1b", 0, 0, 0.5], ["Cl", "2i", 0.2366, 0.8398, 0.2729], ["Cl", "2i", 0.2407, 0.8445, 0.7286], ["Cl", "2i", 0.2618, 0.333, 0.5014], ["Cl", "2i", 0.2662, 0.361, 0.0033]], "relaxed_in": "r²SCAN+rVV10", "starting_structure": "a calculated one from the Alexandria database"}, "ground_state": {"method": "r²SCAN+rVV10", "program": "dft", "energy_above_hull_meV_per_atom": 56}, "notes_on_the_results": {"notes": ["By their coarse meshes of k-points, the list's energies can be several meV off.", "The crystal's structure is within 0.1 Å of space group P2/m.", "The magnetic order is undecided, since the lowest states are too close to rank with confidence. One of them has a net moment of 4.0 μB per formula unit, and the values are for another. Spins are opposed in all of the Pu–Pu pairs at 6.14 Å and in none at 6.34 Å. The spins form alternating (1 0 −1) layers, 5.0 Å apart. With its spins parallel, the net moment is 4.00 μB per formula unit, which counts the spin outside the spheres too.", "This is the lowest state found from 12 collinear starts. The list's distances and energies, per Pu, are from rougher runs with fewer k-points, on the structure relaxed from parallel spins. With the two compared states relaxed and with the full k-points, this state lies 0.9 meV per Pu below parallel spins. The gap depends on the order: in r²SCAN+rVV10 and on the same k-points, another state, with a net moment of 4.0 μB per formula unit, has a gap that is 0.09 eV narrower. The list leaves out further states, from −2.2 up."]}}